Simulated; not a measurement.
{"formula": "CsInCl3", "space_group": "I4/m", "property": "the gap and the moments in a hybrid functional", "method": {"name": "a hybrid functional, starting from the crystal as relaxed in r²SCAN+rVV10", "program": "dft", "settings": {"hybrid": "PBE0"}, "run_in": "PBE0", "as_run": ["The DFT code calculated the crystal as relaxed in r²SCAN+rVV10, with no atom moved, in PBE0, which has 25% exact exchange at every range, with the rest of exchange and correlation from PBE."], "in_general": "Bands and any moments are made self-consistent in the hybrid from the ground state's magnetic order, with atoms held and without spin–orbit coupling. The less a crystal screens, the more exact exchange it needs. In our tests against 125 nonmagnetic solids' measured gaps, HSE06 was mostly nearer where PBE0 gave under 5 eV, which averaged 0.5 too wide. PBE0 was nearer above. Beyond 6.5 eV both fell short. The DFT code gives the levels and the moments, and our own scripts find the band edges among them."}, "notes": ["The DFT code calculated the crystal as relaxed in r²SCAN+rVV10, with no atom moved, in PBE0, which has 25% exact exchange at every range, with the rest of exchange and correlation from PBE."], "structure": {"cell": {"a": 16.86, "c": 10.983}, "sites": [["Cs", "4d", 0, 0.5, 0.25], ["Cs", "16i", 0.1095, 0.2113, 0.2206], ["In", "2a", 0, 0, 0], ["In", "2b", 0, 0, 0.5], ["In", "8h", 0.0915, 0.6927, 0], ["In", "8h", 0.2451, 0.4165, 0], ["Cl", "4e", 0, 0, 0.2704], ["Cl", "8h", 0.048, 0.8358, 0], ["Cl", "8h", 0.0513, 0.3523, 0], ["Cl", "8h", 0.1368, 0.5521, 0], ["Cl", "8h", 0.2349, 0.7394, 0], ["Cl", "8h", 0.3631, 0.5619, 0], ["Cl", "16i", 0.0929, 0.698, 0.2328]], "relaxed_in": "r²SCAN+rVV10", "starting_structure": "a calculated one from the Open Quantum Materials Database"}, "values": {"band_gap_by_PBE0_in_eV": 3.23}, "notes_on_the_results": {"notes": ["Band gap (PBE0): 3.23 eV, indirect, from the zone-boundary point k = (0.5, 0.5, 0) to the zone-boundary point k = (0.5, 0, 0.5). The least direct gap is 3.35 eV, at the zone-boundary point k = (0.5, 0, 0.5). r²SCAN+rVV10's own gap is 2.09 eV, and its least direct gap is 2.20 eV. Here k is in the reciprocal axes of the conventional cell."]}, "run_times": {"this_calculation": ["PBE0 single point with band energies (50 atoms, 3 k-points, bands at 4 k-points): 1.8 min on 32 vCPUs (AMD EPYC)."]}}